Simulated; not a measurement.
{"formula": "BaSrO2", "space_group": "R-3m", "property": "point defect", "of": {"defect": "Li on Sr's site"}, "method": {"name": "DD-RSH-CAM supercell at one k-point, with the atoms held where r²SCAN left them after a search in PBEsol, and corrected for its size", "program": "VASP 6.6.1, with our DFT code for the band gap and the permittivities, and pydefect 0.10.1 for the correction", "known_error": "Four deep acceptors' levels were 0.4 to 1.2 eV deeper than measured."}, "notes": ["Charges from +3 to −1 were calculated, in a supercell of 48 atoms whose images lie 10.0 Å apart. There, at one mean-value k-point, away from Γ, VASP relaxed 18 defect structures with PBEsol, and then, with r²SCAN, the best at each charge that the defect held. A relaxation stops, often at its first step in the second functional, once it is predicted to gain under 4 meV more in the first or 8 meV in the second, and that gain is counted. One that runs out of steps may have up to 50 meV left. The size correction (after Kumagai and Oba) uses a static permittivity of 28 to 29 by axis.", "VASP then ran DD-RSH-CAM on four of the defect's structures and on the perfect cell, with the atoms held. Those are the states that were stable in r²SCAN or might become so, and the hybrid hasn't tested any other charge. The valence-band top is the perfect cell's highest level, moved by r²SCAN's step from its k-point to the true top, and the gap of 5.4 eV is DD-RSH-CAM's by our DFT code. DD-RSH-CAM's share of exact exchange falls from 100% at short range to 27% at long range, which is the inverse of the crystal's electronic permittivity, and is half way between at 0.4 Å.", "This Li has no valence electron left to give once the defect's charge is −1, so at +1 the further holes are on the host's atoms. Only the nearest neighbours are listed, so longer bonds may be left out.", "The remaining notes are on the crystal's structure and ground state.", "The gap in r²SCAN is typically 20 to 30% too narrow, by our tests."], "caution": "Some of these results are doubtful; see the notes after them.", "structure": {"cell": {"a": 3.775, "c": 18.621}, "sites": [["Ba", "3a", 0, 0, 0], ["Sr", "3b", 0, 0, 0.5], ["O", "6c", 0, 0, 0.2448]], "relaxed_in": "r²SCAN", "starting_structure": "a calculated one from the Materials Project"}, "values": {"host_band_gap_eV": 5.38, "stable_charges": [1, 0, -1], "transition_levels": [{"charges": "+1/0", "above_valence_band_eV": 1.8, "below_conduction_band_eV": 3.57}, {"charges": "0/-1", "above_valence_band_eV": 1.9, "below_conduction_band_eV": 3.47}]}, "ground_state": {"method": "r²SCAN", "program": "our DFT code", "energy_above_hull_meV_per_atom": 23, "magnetic_order": "none"}, "notes_on_the_results": {"notes": ["As the Fermi level rises through the gap, the defect's charge goes from +1 to 0, then −1. (+1/0) lies 1.80 eV above the valence-band top and 3.57 eV below the conduction-band bottom. (0/−1) lies 1.90 eV above the valence-band top and 3.47 eV below the conduction-band bottom.", "Counting from the valence-band top, the study from r²SCAN's energies, in HSE06's gap of 4.0 eV, has (+1/0) unsettled at 0.57 eV; (0/−1) at 0.81 eV. That puts (0/−1) 3.19 eV below HSE06's conduction-band bottom. That study's energy at a charge of 0 isn't plain r²SCAN's, whose self-interaction tends to spread a carrier. The trapped hole's energy is taken from its orbital, as calculated in the same structure without that carrier.", "At a charge of −1, it has 3 O at 2.08 to 2.21 Å, where Sr had 6 O at 2.62 Å (of which 3 O are now 3.41 to 3.52 Å away), and lies 0.9 Å off the site. At a charge of 0, with one unpaired electron and 87% of the atoms' spin on one O, it has 3 O at 2.07 to 2.20 Å, where Sr had 6 O at 2.62 Å (of which 3 O are now 3.42 to 3.54 Å away), and lies 0.9 Å off the site. At a charge of +1, it has 3 O at 1.98 to 2.08 Å, where Sr had 6 O at 2.62 Å (of which 3 O are now 2.94 to 3.61 Å away), and lies 0.9 Å off the site, and one O atom has moved 2.7 Å off its site, and two O have formed a bond of 1.49 Å.", "At a charge of +1, DD-RSH-CAM leaves a force of 1.2 eV/Å, net of any in the perfect cell, on an atom, so that state might gain up to some tenths of an eV by relaxing. With self-interaction taken out, the study in r²SCAN traps a hole 0.81 eV from the valence-band top, at a charge of 0. Methods can differ by half an eV or more on such a carrier, even on one structure.", "The charge 0 is stable by only 0.05 eV, which is within this method's error, so it may not be stable at all. In the study in r²SCAN, the last hole at a charge of +1 is bound hardly more deeply, if at all, than one that traps itself in the perfect crystal, which gains 0.42 eV with its self-interaction avoided. So it may belong or pass to the host, and that charge may not be stable. In our tests on nine oxides of Zn, Cd or main-group metals, DD-RSH-CAM's gap was always wider than the measured one, by 0.7 eV on average. So this gap may be too wide, and levels may lie nearer one edge or both than is given.", "The remaining notes are on the crystal's structure and ground state.", "Learned potentials relaxed some other structures of this formula and put them higher, and DFT didn't calculate them, so one may still be lower."]}, "run_times": {"this_property": ["Our DFT code, r²SCAN DFPT permittivity and Born charges with their ground state (4 atoms, 108 k-points, further k-points of its own for the field's response): 5 s on 4 vCPUs (AMD EPYC 9R45).", "Our DFT code, RPA@r²SCAN dielectric matrix at one q-point with its ground state (4 atoms, 4 k-points, 688 empty bands, 150 eV screening cutoff): 3 s on 4 vCPUs (AMD EPYC).", "Our DFT code, DD-RSH-CAM single point (4 atoms, 64 k-points): 10 s on 16 vCPUs (Intel Xeon).", "Our DFT code, r²SCAN single point (4 atoms, 108 k-points): 3 s on 4 vCPUs (Intel Xeon 6975P-C).", "Our DFT code, HSE06 single point (4 atoms, 64 k-points): 4 s on 16 vCPUs (AMD EPYC).", "Our DFT code, r²SCAN single point with band energies (4 atoms, 256 k-points, bands at 4 k-points): 4 s on 4 vCPUs (AMD EPYC 9R45).", "Our DFT code, r²SCAN DFPT Γ-point phonons, permittivity and Born charges with their ground state (4 atoms, 108 k-points, further k-points of its own for the field's response): 30 s on 4 vCPUs (Intel Xeon Platinum 8259CL).", "pydefect, finite-size charge corrections, 28 runs: 1 to 4 s each on 4 vCPUs, summing to 71 s.", "Its runs, timed or not, include those on the perfect crystal, and the semilocal search for the defect's structures."]}}